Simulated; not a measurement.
{"step": "Cu(iPr-amd)* → Cu(CH3CH(CH2)NC(CH3)NCH(CH3)CH3)* + H*", "covered_by": "CH3*, 12 in the cell, or 6.6 a nm²", "abbreviations": {"iPr-amd": "N,N'-diisopropylacetamidinate, C8H17N2"}, "face": "θ-CuAl₂(001)", "about": "Part of a network of reactions for the thermal atomic layer deposition of CuAl2 on itself. The slab was cut from the crystal at rev-vdW-DF2's lattice (a = 6.044, c = 4.870 Å), and is 7.1 Å thick, with its lowest 55% of atoms held and Al outermost. In rev-vdW-DF2 it had the lowest surface energy of 29 endings of 9 low-index faces that aren't polar, each in its smallest cell, at chemical potentials midway between those of the film's equilibria with its two neighbouring solids. In rev-vdW-DF2's tests of this slab with Cl, CO and an adatom, a finer k-mesh than the energies' moved an energy of adsorption by up to 0.07 eV (5.8%), a wider cell (where the site was the same) by 0.02 eV (1.8%), and more held layers by 0.10 eV (8.0%), where the percentages are of those energies' mean size. The film is taken to be this form of the crystal, though it may grow in another, or be amorphous.", "method": "Plane-wave PAW DFT in our DFT code. rev-vdW-DF2 made the structures and vibrations, from starts that learned potentials proposed, and r²SCAN+rVV10, optB88-vdW and RPBE are single points on those structures. optB88-vdW is close kin to rev-vdW-DF2, so their agreement shows little. RPBE has no dispersion, so it binds large fragments too weakly, to the slab and to each other. A star marks what is adsorbed. Energies are electronic, with no zero-point energy unless they say so. PET-MAD ran with D3 dispersion. The slab is Al80Cu30, with its lowest 60 atoms held, in a cell of 1.83 nm² by 25 Å, with a dipole correction. Its k-mesh is 2×2 shifted for structures and 3×3 for energies, which are extrapolated from a Gaussian smearing of 0.2 eV. Each energy had a search for lower electronic states. rev-vdW-DF2's also tested for a magnet, and the other methods have spin only where it found one. In a bond or a structure the slab's atoms are marked (s) and the layer's (l), and z is from the slab's highest atom under the layer alone. Atoms count as bonded within 1.22 times the sum of their covalent radii plus 0.1 Å, and hollows of different stacking aren't told apart. Wavenumbers are with the slab held still, so by the reduced mass the stretch of a bond to one of its atoms is too low, by up to about half where that atom is much the lighter. The layer is held still too, so the stretch of a heavy atom's bond to one of its light atoms can be several times too low. The layer's copies are spectators, and whatever the equation names is added to them. Every structure has that same count, which stay whole on the slab but are arranged anew, and its energy is taken against the layer alone, as its own search arranged it, which needn't be the lowest way. What is added can squeeze the spectators into the rest of a small cell, which can cost more than on a wide face at this coverage. Only a metal atom that is added, bare or in a complex, may bond to spectators, and not if one of its ligands is their like. Any other bond to one counts as another species, and so as another step. Whether such a layer would form, or last at a process's temperature, isn't tested here. Each reactant and product is at its lowest found, in a cell of its own with the whole layer. But Cu(iPr-amd)* was sought by landing the free molecule, so a lower form may lie behind a barrier. A path may pass through such a form, and the values still count from the given one.", "the_layer_alone_in_rev-vdW-DF2": {"copies_by_their_bonds": {"C to 1 Al": 12}, "it_rebuilds_the_face": "It moves atoms of the slab by up to about 1.0 Å."}, "search": "The learned potential PET-MAD began 18 scans and 40 guesses with the bonds half made, tried tops in 112 further arrangements of the spectators, and refined the lowest. A further search put DFT's top on the clean face among the spectators. DFT tried only the lowest few paths, and a lower one may exist. Moves between sites, of the spectators too, are taken to be faster than the step.", "known_errors": ["Against 15 barriers of small molecules on Ru, Rh, Ir and NiAl, derived from measurements (three are those of functionals that match molecular beams, one of them RPBE), the mean absolute error was 0.41 eV (46% of the mean size) in rev-vdW-DF2, 0.50 (55%) in r²SCAN+rVV10, 0.35 (39%) in optB88-vdW and 0.16 (18%) in RPBE. On average rev-vdW-DF2 put the 7 from the gas 0.56 eV (77%) too low, the 5 splittings on the surface 0.29 eV (31%) too low and the 3 recombinations 0.28 eV (22%) too high. In rev-vdW-DF2, 29 differences between them of over 0.2 eV (0.87 on average) were 58% off, and 86% had the right sign. So rev-vdW-DF2 missed our pass mark (0.2 eV and 25%, with differences under 50% off and 85% right in sign). RPBE met it. Trends between faces are barely tested. No measured case had a halogen, a precursor or a large ligand, or was on Mo or a silicide.", "In all 26 whole reactions that were checked against tabulated enthalpies (of metal halides, carbonyls and RuO₄), all four methods put the way from the gaseous precursor to the film too far uphill, by a mean 1.6 to 1.9 eV a molecule (47% to 57% of the mean size). Their spread doesn't show this error, and how it's shared among the steps is unknown.", "That check is of clean faces. Among spectators only two values were checked, water's binding among O on Ru and CO's barrier to burning among O on Rh (with 0.44 of a layer, against the measured 0.5), and the mean absolute error was 0.18 eV (20% of the mean size) in rev-vdW-DF2, 0.33 (37%) in r²SCAN+rVV10, 0.18 (21%) in optB88-vdW and 0.27 (30%) in RPBE. These are too few for a pass.", "A lower arrangement may exist. A fragment that is no step's reactant has seldom had such a start.", "Of 161 random states and tops on covered faces, a search twice as long from another seed found one lower by over 0.1 eV for 29 (18%), by 1.12 eV at most, and only a higher one for 25. It found one for 1 of the 2 that had none.", "In 14 random cases with no spin in the narrower cells, VASP's r²SCAN+rVV10 gave the saddles' heights over their two ends within 0.008 eV of this program's on average (1.0% of their mean size), and 0.04 eV at worst."], "outcome": "The top is a saddle that was converged on DFT's forces, with a negative curvature along its mode. DFT relaxations from its two sides gave the structures before and after it. Those could stop at 0.05 eV/Å, so either may be a shelf and no true minimum.", "top_above_the_reactants_eV": {"covered": {"rev-vdW-DF2": 1.8, "r²SCAN+rVV10": 1.72, "optB88-vdW": 1.92, "RPBE": 1.96, "range": "0.24 eV, 13% of their mean size (0.20 eV without RPBE)"}, "clean": {"rev-vdW-DF2": 1.45, "r²SCAN+rVV10": 1.47, "optB88-vdW": 1.51, "RPBE": 1.59}}, "top_above_the_free_molecule_eV": {"covered": {"rev-vdW-DF2": -1.47, "r²SCAN+rVV10": -1.88, "optB88-vdW": -1.57, "RPBE": 1.61, "range": "3.49 eV, 214% of their mean size (0.41 eV without RPBE)", "signs": "differ, but only by RPBE's"}, "clean": {"rev-vdW-DF2": -2.87, "r²SCAN+rVV10": -3.21, "optB88-vdW": -2.92, "RPBE": -1.28}}, "rise_of_the_top_from_the_clean_face_eV": {"rev-vdW-DF2": 1.39, "r²SCAN+rVV10": 1.33, "optB88-vdW": 1.35, "RPBE": 2.89, "range": "1.56 eV, 90% of their mean size (0.06 eV without RPBE)", "signs": "agree"}, "entrance": "PET-MAD pressed the molecule through the layer onto the slab and lifted it off in several ways, and DFT relaxed only the highest point of the lowest one or two, with the height of its centre held and springs that keep its bonds from stretching far, which can raise it. A point whose layer then moved by over 0.8 Å is passed over, so the easiest way in may be lower. It lay 4.9 Å from the slab, and at -0.60 eV against the free molecule in rev-vdW-DF2. So no clear barrier over the gas was seen, but the potential may hide one further in. The layer moved by up to 0.3 Å in that relaxation, so a point further in may lie higher.", "rates": {"about": "By transition-state theory, at kT/h over the highest in free energy of the top and the two sides, with no tunnelling, diffusion or count of equivalent paths. Where two fragments meet, a constant is per site, and is to be multiplied by both coverages. The adsorbate's atoms vibrate harmonically on a rigid slab, with imaginary modes and those under 50 cm⁻¹ raised to that, which understates the entropy of what is loosely bound. They leave out the layer's own vibrations and the entropy of its arrangements. The products apart have no energy here, so no rise to them is counted.", "°C": [200, 300, 400], "forward": {"rev-vdW-DF2_zero_point_change_to_the_top_eV": -0.2, "rev-vdW-DF2_prefactor_over_the_top_at_300_°C_per_s": "2.4e+12", "log10_rate_constant_per_s": {"rev-vdW-DF2": [-4.7, -1.7, 0.4], "r²SCAN+rVV10": [-3.9, -1.0, 1.0], "optB88-vdW": [-6.1, -2.8, -0.5], "RPBE": [-6.5, -3.2, -0.8], "range": [2.6, 2.2, 1.8], "range_without_RPBE": [2.2, 1.8, 1.5]}}, "from_the_gas": {"about": "Of an ideal gas that is trapped at every collision, and then either leaves or takes this step, on 15 sites a nm². It assumes a free way to where the path begins, which may be a ready hole in the layer, so the real chance may be orders of magnitude lower.", "collisions_per_site_and_s_at_10_Pa": [5600.0, 5100.0, 4700.0], "log10_chance_per_collision_if_the_way_in_is_free": {"rev-vdW-DF2": [0.0, 0.0, 0.0], "r²SCAN+rVV10": [0.0, 0.0, 0.0], "optB88-vdW": [0.0, 0.0, 0.0], "RPBE": [-25.6, -22.7, -20.5], "range": [25.6, 22.7, 20.5], "range_without_RPBE": [0.0, 0.0, 0.0]}}}, "in_rev-vdW-DF2": {"apart": {"Cu(iPr-amd)*": "Cu to 4 Al and 1 Cu; N to 1 Al"}, "along_the_path": {"before": {"eV_against_the_top_on_the_structures_mesh": -1.62, "parting_C25–H28_Å": 1.1, "bonded": "Cu to 4 Al and 1 Cu; N to 1 Al"}, "top": {"eV_against_the_top_on_the_structures_mesh": 0.0, "parting_C25–H28_Å": 1.57, "bonded": "Cu to 3 Al and 1 Cu; N to 1 Al; C to 1 Al; H to 1 Al and 1 Cu"}, "after": {"eV_against_the_top_on_the_structures_mesh": -0.96, "parting_C25–H28_Å": 3.28, "bonded": "Cu to 3 Al and 1 Cu; N to 1 Al; C to 1 Al; H to 2 Al and 1 Cu"}}, "at_the_top": {"bonds_to_the_slab_Å": {"Cu1–Cu(s)": [2.44], "Cu1–Al(s)": [2.45, 2.5, 2.6], "N18–Al(s)": [1.95], "C25–Al(s)": [2.24], "H28–Al(s)": [1.81], "H28–Cu(s)": [1.81]}, "own_bonds_Å": {"C2–C6": 1.52, "Cu1–N7": 1.94, "C6–N7": 1.33, "N7–C8": 1.48, "C8–C10": 1.52, "C8–C14": 1.53, "C6–N18": 1.35, "N18–C19": 1.48, "C19–C21": 1.55, "C19–C25": 1.52}, "bader_charge_e": -1.53, "bader_charges_e": {"Cu1": -0.32, "C2": 0.02, "C6": 1.01, "N7": -1.11, "C8": 0.35, "C10": 0.02, "C14": 0.02, "N18": -1.35, "C19": 0.33, "C21": 0.02, "C25": -0.43}, "work_function_eV": {"the_layer_alone": 4.49, "with_it": 3.97}, "wavenumbers_cm-1": "1183i 80 89 94 109 112 121 141 161 165 181 196 238 241 258 265 281 297 317 339 381 426 433 460 479 514 525 579 635 680 743 802 828 878 908 913 932 966 986 1008 1010 1039 1080 1096 1111 1130 1149 1162 1278 1281 1309 1314 1336 1348 1355 1359 1365 1394 1417 1427 1430 1433 1442 1443 1449 1455 1475 1490 2698 2942 2946 2948 2964 2969 2987 3007 3008 3011 3020 3032 3034 3041 3062 3081", "to_the_nearest_spectators_Å": ["H24–H(l) 1.94", "H27–H(l) 1.98", "H26–H(l) 2.00"], "structure_Å": "Cu1 0.00 0.00 0.85; C2 2.12 1.74 3.99; H3 1.20 2.23 4.32; H4 2.83 2.54 3.76; H5 2.52 1.16 4.83; C6 1.84 0.89 2.77; N7 0.66 0.29 2.65; C8 -0.14 0.07 3.88; H9 0.34 0.57 4.73; C10 -1.54 0.67 3.73; H11 -1.97 0.37 2.76; H12 -2.21 0.32 4.53; H13 -1.50 1.77 3.75; C14 -0.16 -1.42 4.22; H15 0.87 -1.80 4.35; H16 -0.65 -2.01 3.44; H17 -0.70 -1.58 5.17; N18 2.74 0.82 1.76; C19 4.08 1.43 1.91; H20 4.69 0.88 1.15; C21 4.82 1.12 3.23; H22 4.46 0.17 3.66; H23 4.73 1.91 3.99; H24 5.89 0.99 3.03; C25 4.07 2.89 1.49; H26 4.93 3.44 1.91; H27 3.17 3.43 1.83; H28 4.90 3.13 0.18; Cu(s) 0.31 0.59 -1.50; Al(s) 2.42 0.26 -0.08; Al(s) 0.59 -1.84 -0.65; Al(s) -2.04 0.39 -0.55; Al(s) 3.28 3.02 -0.60; Cu(s) 5.69 3.28 -1.44; H(l) 6.73 2.55 2.24; H(l) 1.20 3.17 1.85; H(l) 4.98 5.43 2.08"}}, "doubts": ["Some of these results are doubtful; see the notes after them."], "notes_on_the_results": {"doubts": ["Cu(iPr-amd)*, with the layer, moves an atom of the slab by about 1.0 Å, so it doesn't simply lie on the face as that was cut.", "The top, with the layer, moves an atom of the slab by about 0.92 Å, so it doesn't simply lie on the face as that was cut."]}, "run_times": ["a search for a fragment's layers with the learned potential PET-MAD (210 atoms): 7,570 s on 16 vCPUs (AMD EPYC).", "anneals by molecular dynamics, and relaxations with a learned potential, and not DFT (158 atoms): 122 s on one shared H100.", "relaxations with a learned potential, and not DFT (158 atoms): 2 s on one shared H100.", "rev-vdW-DF2 relaxation of a slab in our DFT code, 5 runs (158 atoms): 100 to 528 s each on 16 vCPUs (AMD EPYC, Intel Xeon).", "rev-vdW-DF2 single point on a slab in our DFT code, with a search for lower electronic states, 4 runs (158 to 186 atoms): 52 to 650 s each on 16 vCPUs (AMD EPYC, Intel Xeon).", "a search for a fragment's poses with the learned potential PET-MAD (138 atoms): 2,123 s on 16 vCPUs (Intel Xeon).", "a search for a step's saddles with the learned potential PET-MAD, 3 runs (138 to 186 atoms): 1,750 to 3,882 s each on 16 vCPUs (AMD EPYC, Intel Xeon).", "a search for a fragment's poses among spectators with the learned potential PET-MAD (186 atoms): 3,642 s on 16 vCPUs (Intel Xeon).", "rev-vdW-DF2 search for a saddle and its ends in our DFT code, with the learned potential PET-MAD choosing the steps, 3 runs (186 atoms): 1,214 to 2,545 s each on 16 vCPUs (AMD EPYC, Intel Xeon).", "r²SCAN+rVV10 single point on a slab in our DFT code, with a search for lower electronic states, 2 runs (158 to 186 atoms): 254 to 510 s each on 16 vCPUs (AMD EPYC, Intel Xeon).", "optB88-vdW single point on a slab in our DFT code, with a search for lower electronic states, 2 runs (158 to 186 atoms): 80 to 103 s each on 16 vCPUs (AMD EPYC, Intel Xeon).", "RPBE single point on a slab in our DFT code, with a search for lower electronic states, 2 runs (158 to 186 atoms): 111 to 118 s each on 16 vCPUs (Intel Xeon).", "rev-vdW-DF2 force constants of an adsorbate by finite differences in our DFT code, 5 runs (186 atoms): 948 to 1,837 s each on 16 vCPUs (AMD EPYC, Intel Xeon)."]}